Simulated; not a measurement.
{"title": "C in place of As, by its depth in GaAs(111)A-2×2", "sort": "surface segregation", "process": "epitaxy on GaAs from the vapour, or its doping, pretreatment or contamination", "equation": "C (deep) + As (shallow) → C (shallow) + As (deep)", "surface": "GaAs(111)A-2×2: one Ga vacancy in each 2×2 unit. It is clean.", "series": [{"series": "surface segregation, as the face changes (dopant: C; its sublattice: anion sites; crystal: GaAs; cover: none)", "what_changes": "the face", "here": "(111)A-2×2"}, {"series": "surface segregation, as the dopant changes (its sublattice: anion sites; crystal: GaAs; face: (111)A-2×2; cover: none)", "what_changes": "the dopant", "here": "C"}, {"series": "surface segregation, as the crystal changes (dopant: C; its sublattice: anion sites; face: (111)A-2×2; cover: none)", "what_changes": "the crystal", "here": "GaAs"}], "method": {"slab": "The slab has 10 atomic layers, and was built at the bulk's r²SCAN+rVV10 lattice constants. Its lowest two layers are held, as is the underside's ending of H on three dangling bonds in four. The top's reconstruction and cover were chosen, and weren't tested against others. The dopant was relaxed from the lattice's sites. No other form, such as an interstitial, was searched for. For this record DFT relaxed all but the 33 held atoms of the slab's 126 (Ga₅₇As₅₉CH₉), in a periodic cell of 13.83 by 13.83 Å at 60° (1.66 nm²) that is 27.5 Å high.", "dft": "Plane-wave PAW DFT in our DFT code, with a cutoff of 510 eV (around which the plane waves fade out), a 2×2 mesh of k-points shifted from Γ by 0.5 and 0.5 of a step, Gaussian smearing of 0.02 eV and a dipole correction. Structures were converged on r²SCAN+rVV10's own forces, to 0.03 eV/Å unless a doubt says otherwise, by our optimiser, in which a learned potential only chooses the next point. Each energy is then a single point with a search for lower electronic states, magnetic ones included. The values in HSE06-D3(BJ), rev-vdW-DF2 and RPBE are such single points on r²SCAN+rVV10's structures, and not those methods' own minima or saddles. RPBE has no dispersion term, so can put a state that dispersion binds, as it does a large adsorbed molecule, far too high.", "search": "Each slab was relaxed by DFT from the built lattice, with no search for rebuilt forms, so a lower form may exist.", "warnings": "The optimiser's points go through the program's interface for dynamics, which can warn of a trajectory's energy whenever the search jumps to an unrelated structure. A real change of electronic state at a given structure shows against its single point, and is then listed as a doubt."}, "known_errors": ["This sort of step missed our check against measurements. Against 6 measured segregation enthalpies on Si(001) and Ge(001), r²SCAN+rVV10 was off by 0.29 eV on average (53% of their mean size), and too low in 4. On the same structures the error was 0.30 eV (53%) in HSE06-D3(BJ), 0.26 eV (47%) in rev-vdW-DF2, 0.28 eV (51%) in RPBE. Of 9 differences over 0.3 eV between those cases, r²SCAN+rVV10 had the right sign in 8, and was off by 0.39 eV (72%) on average. The references are all one laboratory's, from growth that may not have reached equilibrium, and no compound was checked.", "On our structures, mostly of non-metals, VASP's single points repeated 133 of r²SCAN+rVV10's barriers to 0.008 eV on average (1% of their mean size), and 159 reaction energies to 0.012 eV (1%). A finer k-mesh moved such values by under 0.01 eV on average (under 1%), and by 0.17 eV at most.", "Segregation energies can depend more on the k-mesh than that average, where the dopant gives a carrier. A dopant can also give its carrier to the surface's own states, and its energy then needn't have levelled off by the deep reference's layer.", "Energies are electronic ones, extrapolated to no smearing, with no zero-point, thermal or entropy terms and no spin–orbit coupling. They hold for this slab and coverage, and the slab's size wasn't varied for this case."], "doubts": ["Some of these results are doubtful; see the notes after them."], "values": [{"quantity": "segregation energy to the second atomic layer (a fourfold site)", "definition": "The neutral slab's energy with the C atom there, less that with it in the sixth atomic layer, so it's negative where the shallower site is favoured. There is one C atom to 166 Å² of the face, so neither state is the dilute bulk's. Where a layer has several such sites, the lowest counts.", "eV": {"r²SCAN+rVV10": 0.05, "HSE06-D3(BJ)": -0.04, "rev-vdW-DF2": 0.07, "RPBE": -0.03}, "agreement": "The slab's 3 methods with dispersion disagree on the sign, and span 0.11 eV."}, {"quantity": "segregation energy to the second atomic layer (a threefold site)", "definition": "As for the value before, at this site.", "eV": {"r²SCAN+rVV10": 0.29, "HSE06-D3(BJ)": 0.1, "rev-vdW-DF2": 0.69, "RPBE": 0.54}, "agreement": "The slab's 3 methods with dispersion agree on the sign, and span 0.59 eV, or 203% of r²SCAN+rVV10's value. RPBE, without dispersion, has the same sign as r²SCAN+rVV10."}, {"quantity": "segregation energy to the fourth atomic layer", "definition": "As for the value before, at this site.", "eV": {"r²SCAN+rVV10": 0.14, "HSE06-D3(BJ)": 0.14, "rev-vdW-DF2": 0.15, "RPBE": 0.14}, "agreement": "The slab's 3 methods with dispersion agree on the sign, and span 0.01 eV, or 7% of r²SCAN+rVV10's value. RPBE, without dispersion, has the same sign as r²SCAN+rVV10."}], "notes": ["HSE06-D3(BJ)'s values are less sure, since the program warned of the state “C in the second atomic layer (a fourfold site)”, the state “C in the fourth atomic layer” and the state “C in the sixth atomic layer” (gap may close, excitonic instability).", "In HSE06-D3(BJ) the total moment of the state “C in the fourth atomic layer” doesn't fit the number of electrons, since levels are partly filled over the k-points. A state with a gap may lie lower in that method."], "states": {"about": "All of these are r²SCAN+rVV10's, unless a key names another method. An atom's number is its place in the cell, and a bonded neighbour is any atom within about 1.3 times the sum of the covalent radii, which at a saddle can be a mere contact. Atoms' moments are Hirshfeld's. A slab's gap and edges are those of the whole thin slab at its k-points, surface states and underside included, so they aren't the material's own. Those points omit Γ, so they can overstate even the slab's gap, and serve only to compare states. The dipole is the whole cell's, and is positive where its positive end is on top.", "each": [{"state": "C in the second atomic layer (a fourfold site)", "formula": "Ga₅₇As₅₉CH₉", "forms_relaxed_by_dft": 1, "bonded_neighbours_Å": {"C14": "Ga4 2.01, Ga2 2.01, Ga5 2.01, Ga26 2.07"}, "bader_charges_e": {"C14": -1.49}, "moments_muB": {"cell": 1.0}, "gap_eV": {"r²SCAN+rVV10": 0.1, "HSE06-D3(BJ)": 0.22}, "band_edges_from_the_vacuum_eV": {"r²SCAN+rVV10": {"highest_filled": -4.54, "lowest_empty": -4.44}, "HSE06-D3(BJ)": {"highest_filled": -4.65, "lowest_empty": -4.43}}, "dipole_e_Å": 0.04, "positions_Å": "Ga2 5.93 2.26 20.58; Ga4 8.91 3.98 20.58; Ga5 5.93 5.71 20.58; C14 6.92 3.99 20.28; Ga26 6.92 3.99 18.21"}, {"state": "C in the second atomic layer (a threefold site)", "formula": "Ga₅₇As₅₉CH₉", "forms_relaxed_by_dft": 1, "bonded_neighbours_Å": {"C13": "Ga4 1.93, Ga3 1.93, Ga25 1.99"}, "bader_charges_e": {"C13": -1.23}, "moments_muB": {"cell": 1.0, "C13": 0.61}, "gap_eV": {"r²SCAN+rVV10": 0.83, "HSE06-D3(BJ)": 1.22}, "band_edges_from_the_vacuum_eV": {"r²SCAN+rVV10": {"highest_filled": -4.53, "lowest_empty": -3.7}, "HSE06-D3(BJ)": {"highest_filled": -4.65, "lowest_empty": -3.43}}, "dipole_e_Å": 0.07, "positions_Å": "Ga3 12.42 2.13 20.61; Ga4 9.47 3.83 20.61; C13 10.55 2.31 20.15; Ga25 10.38 2.01 18.19"}, {"state": "C in the fourth atomic layer", "formula": "Ga₅₇As₅₉CH₉", "forms_relaxed_by_dft": 2, "bonded_neighbours_Å": {"C37": "Ga49 2.02, Ga26 2.03, Ga25 2.04, Ga23 2.04"}, "bader_charges_e": {"C37": -1.43}, "gap_eV": {"r²SCAN+rVV10": 0.0, "HSE06-D3(BJ)": 0.0}, "dipole_e_Å": -0.05, "positions_Å": "Ga23 7.12 0.34 17.97; Ga25 9.98 1.99 17.97; Ga26 7.11 3.66 17.91; C37 8.07 2.00 17.25; Ga49 8.07 2.00 15.23"}, {"state": "C in the sixth atomic layer", "formula": "Ga₅₇As₅₉CH₉", "forms_relaxed_by_dft": 2, "bonded_neighbours_Å": {"C59": "Ga71 2.02, Ga47 2.03, Ga57 2.03, Ga49 2.03"}, "bader_charges_e": {"C59": -1.44}, "moments_muB": {"cell": 0.56}, "gap_eV": {"r²SCAN+rVV10": 0.0, "HSE06-D3(BJ)": 0.0}, "dipole_e_Å": 0.02, "positions_Å": "Ga47 11.15 0.00 14.68; Ga49 8.26 1.66 14.67; Ga57 8.26 -1.67 14.68; C59 9.22 0.00 14.02; Ga71 9.22 0.00 12.00"}]}, "notes_on_the_results": {"doubts": ["In at least one state a carrier lies partly on the slab's held underside, so the energies may differ from a thick crystal's."]}, "run_times": ["r²SCAN+rVV10 relaxation in our DFT code, with the learned potential PET-MAD choosing the steps, 6 runs (126 atoms): 2,771 to 7,351 s each on 32 vCPUs (AMD EPYC, Intel Xeon).", "r²SCAN+rVV10 single point in our DFT code, with a search for lower electronic states, 6 runs (126 atoms): 297 to 2,646 s each on 32 vCPUs (AMD EPYC, Intel Xeon).", "rev-vdW-DF2 single point in our DFT code, with a search for lower electronic states, 4 runs (126 atoms): 242 to 1,852 s each on 32 vCPUs (Intel Xeon).", "RPBE single point in our DFT code, with a search for lower electronic states, 4 runs (126 atoms): 354 to 1,386 s each on 32 vCPUs (AMD EPYC, AMD EPYC 9755, Intel Xeon).", "HSE06-D3(BJ) single point in our DFT code, with a search for lower electronic states, 4 runs (126 atoms): 46 to 93 s each on one H100."]}